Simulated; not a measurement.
{"formula": "Tl2MnIn2Cl6", "space_group": "C2/m", "property": "Bader charges", "method": {"name": "r²SCAN+U+rVV10 (U = 1.7 eV on Mn), with Bader's analysis of the density", "program": "our DFT code", "known_error": "In our tests on over 100 crystals, our DFT code's and VASP's mean charges of an element differed by 0.01 e in the median, and by about 0.3 e at most, in perchlorates, where our DFT code's match a calculation with all the electrons."}, "notes": ["A Bader charge is not an oxidation state: in a salt it's usually smaller, and in an alloy it also counts how the atoms share the space.", "Our own script averages the atoms' charges, and gives any maximum of the density on a bond between two like atoms of a non-metal or metalloid to those atoms.", "The values leave out spin–orbit coupling.", "The remaining notes are on the crystal's structure and ground state.", "In our tests on five chlorides and bromides, the gap in r²SCAN with a U was up to 1.5 eV too narrow.", "r²SCAN+U+rVV10 can choose the wrong magnetic order, or give one to a crystal that really has none."], "values": {"mean_charges_e": {"Tl": 0.73, "Mn": 1.46, "In": 0.77, "Cl": -0.74}, "mean_basin_volumes_Å3": {"Tl": 32.3, "Mn": 11.4, "In": 29.2, "Cl": 30.4}}, "structure": {"cell": {"a": 8.2, "b": 11.595, "c": 7.258, "beta": 104.96}, "sites": [["Tl", "4g", 0, 0.2017, 0], ["Mn", "2c", 0, 0, 0.5], ["In", "4h", 0, 0.3562, 0.5], ["Cl", "4i", 0.1645, 0, 0.2437], ["Cl", "8j", 0.1952, 0.1549, 0.6887]], "relaxed_in": "r²SCAN+U+rVV10 (U = 1.7 eV on Mn)", "starting_structure": "a calculated one from the Alexandria database"}, "ground_state": {"method": "r²SCAN+U+rVV10", "program": "our DFT code", "energy_above_hull_meV_per_atom": 68, "magnetic_order": "antiferromagnetic"}, "notes_on_the_results": {"notes": ["The basins leave out 5% of the cell, where the density is under 0.001 electrons per bohr³.", "The remaining notes are on the crystal's structure and ground state.", "The spins lie 7.1 Å or more apart and hardly couple, so they would be paramagnetic at all but the lowest temperatures."]}, "run_times": {"this_property": ["Our DFT code, r²SCAN+U+rVV10 single point with Bader charges (22 atoms, 64 k-points, spin-polarised): 64 s on 16 vCPUs (Intel Xeon)."]}}